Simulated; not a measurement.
{"material": "Pm-3m MgPd(111) on I4/mmm TaNi₂(110)", "family": "joints between two conductors", "design": {"substrate": "TaNi2", "film": "MgPd", "fit": 1}, "method": "One abrupt interface between two stoichiometric slabs in vacuum, at 0 K, with the film strained to the substrate. Indices are on the axes of each space group's standard setting. Each crystal was relaxed beforehand in r²SCAN+rVV10 in VASP. The learned potential PET-MAD ranked its faces and endings, and with D3 chose the arrangement, and but for magnetic metals and some other magnets set the film's thinning and inner displacements and each slab's far face, which DFT holds as they are. r²SCAN+rVV10 in our DFT code (PAW, 480 eV, dipole correction) relaxed up to 6 Å on each side of the interface, and the same atoms of each slab alone, for up to three pairs of endings. The values are those of the pair with the highest work of separation less the cost of its two cuts, which is the potential's less what the bare slabs gain in DFT.", "check_against_measurements": {"summary": "The works were compared with published values for 30 pairs. The 6 pairs of solid elements, whose values rest on estimated surface energies, were 0.27 J/m² off (root mean square), but the 24 of a metal on a carbide, nitride or boride, mostly measured as liquid drops and then raised by 28% (the median by which the solid metals' calculated surface energies exceed their liquids' measured surface tensions), were 1.3 J/m² too high on average, and their differences hardly beat predicting none (1.15 against 1.26 J/m²). The work functions of 41 faces, nearly all of elements, were 0.31 eV off, and 0.11 eV too low on average. Works between other compounds, and the distance, are unchecked. About a fifth of the library was added after this comparison: most of its magnets, ordered alloys and semimetals, every crystal of over 24 atoms, and those with Pr, Nd or a noble gas.", "properties": {"work of separation": {"bar": "missed, with an error in a change of 1.18 J/m², against a bar of 0.45 and 1.44 for predicting no change", "least_change_taken_as_resolved": "1.45 J/m²"}, "contact potential": {"bar": "missed, with an error in a change of 0.41 eV, against a bar of 0.30 and 0.82 for predicting no change", "least_change_taken_as_resolved": "0.45 eV"}}}, "warnings": ["Nothing tests how far the two crystals would react in time, or whether this interface could be grown. Other faces, endings or oxygen contents can give very different values."], "substrate": {"formula": "TaNi2", "space_group": "I4/mmm", "lattice_lengths_A": [3.135, 3.135, 7.807], "face": "(110)", "cells_in_the_ending": 1, "outer_planes_before_relaxing": "TaNi₂, TaNi₂ at 2.2 Å", "on_the_relaxed_bare_face": "each element's outermost atom lies at a depth of 0.0 Å for Ta and 0.1 Å for Ni", "bare_work_function_eV": 4.91}, "film": {"formula": "MgPd", "space_group": "Pm-3m", "lattice_lengths_A": [3.142, 3.142, 3.142], "face": "(111)", "cells_in_the_ending": 1, "outer_planes_before_relaxing": "Pd, Mg at 0.9 Å, Pd at 1.8 Å, Mg at 2.7 Å", "on_the_relaxed_bare_face": "each element's outermost atom lies at a depth of 0.0 Å for Pd and 0.6 Å for Mg", "note": "The lattice lengths are the unstrained crystal's, and the bare levels the strained film's.", "bare_work_function_eV": 4.42}, "fit": "1 cell of MgPd(111) on 1 of TaNi₂(110), with [1-10] along [1-10], in 17.3 Å² and 32 atoms; the film is strained by +1.4% and −0.2% in the plane and −0.1% along its normal", "values": {"work_of_separation_J_per_m2": 3.43, "shortest_distance_across_A": 2.44, "contact_potential_eV": -0.49}, "standard_errors": {}, "definitions": {"work_of_separation_J_per_m2": "The energy to part the interface into two relaxed slabs, with the film still strained.", "shortest_distance_across_A": "The shortest distance between an atom of the substrate and one of the film.", "contact_potential_eV": "The film's work function less the substrate's, on the bare faces that join."}, "search": ["the learned potential PET-MAD, with D3's dispersion, relaxed 32 placings of 2 pairs of endings, and has a work of separation of 3.75 J/m² for this one", "TaNi₂ ends, before relaxing and in one cell of its face, in TaNi₂, TaNi₂ at 2.2 Å", "MgPd ends, before relaxing and in one cell of its face, in Pd, Mg at 0.9 Å, Pd at 1.8 Å, Mg at 2.7 Å"], "other_endings": ["in the same DFT with MgPd ending in Mg, Pd at 0.9 Å, Mg at 1.8 Å, Pd at 2.7 Å, which ranks 0.57 J/m² behind: contact potential −1.48 eV and work of separation 2.85 J/m², with a bare work function of 3.43 eV for MgPd and Mg–Ni nearest across (its joined cell's furthest atom, of Mg, moved 0.25 Å)"], "bonding": "shortest distance across 2.44 Å (Pd–Ni, the film's atom first); contacts within 1.17 times their covalent radii and 0.7 Å of both atoms' shortest: Pd–Ni 11.6 per nm² at 2.44–2.60 Å, Mg–Ni 5.8 per nm² at 2.79 Å, Pd–Ta 17.3 per nm² at 2.90–3.52 Å, Mg–Ta 5.8 per nm² at 3.04 Å", "structure": {"cell_A": [[4.433, 0.0, 0.0], [-2.217, 3.903, 0.0], [0.0, 0.0, 38.4]], "symbols": "Ta Ni Ni Ta Ni Ni Ta Ni Ni Ta Ni Ni Ta Ni Ni Ta Ni Ni Mg Pd Mg Pd Mg Pd Mg Pd Mg Pd Mg Pd Mg Pd", "substrate_atoms": 18, "positions_from_the_learned_potential_A": [[2.21, 0.0, 6.98], [2.22, 2.62, 7.04], [-0.0, 1.28, 7.04], [2.21, 3.9, 9.17], [-0.01, 2.62, 9.14], [2.2, 1.28, 9.15], [2.22, 0.0, 11.37], [2.22, 2.6, 11.37], [-0.0, 1.3, 11.37], [4.38, 0.01, 13.58], [-0.1, 2.6, 13.6], [2.12, 1.3, 13.55], [0.02, 3.89, 15.78], [2.28, 2.63, 15.71], [0.06, 1.3, 15.9], [2.15, 3.88, 18.05], [-0.15, 2.63, 18.05], [2.03, 1.35, 17.78], [0.73, 2.08, 31.42], [2.95, 0.78, 30.4], [-1.48, 3.37, 29.66], [0.73, 2.06, 28.71], [2.95, 0.75, 27.79], [-1.49, 3.35, 26.92], [0.73, 2.04, 26.02], [2.95, 0.74, 25.12], [-1.49, 3.32, 24.2], [0.73, 2.01, 23.29], [2.95, 0.7, 22.52], [-1.53, 3.31, 21.46], [0.68, 2.03, 20.51], [2.86, 0.71, 20.0]], "relaxed_positions_A": [[2.21, 0.0, 6.98], [2.22, 2.62, 7.04], [-0.0, 1.28, 7.04], [2.21, 3.9, 9.17], [-0.01, 2.62, 9.14], [2.2, 1.28, 9.15], [2.22, 0.0, 11.37], [2.22, 2.6, 11.37], [0.0, 1.3, 11.37], [4.43, 0.0, 13.59], [0.01, 2.58, 13.59], [2.23, 1.29, 13.56], [-0.02, 3.87, 15.79], [2.18, 2.62, 15.76], [-0.03, 1.25, 15.92], [2.19, 3.86, 18.14], [-0.02, 2.58, 17.98], [2.2, 1.33, 17.78], [-0.06, 1.73, 31.52], [2.15, 0.43, 30.49], [-2.28, 3.02, 29.76], [-0.07, 1.72, 28.81], [2.15, 0.41, 27.88], [-2.28, 3.0, 27.01], [-0.07, 1.69, 26.12], [2.15, 0.39, 25.22], [-2.28, 2.98, 24.29], [-0.07, 1.68, 23.4], [2.16, 0.38, 22.56], [-2.26, 2.99, 21.56], [-0.04, 1.71, 20.63], [2.18, 0.31, 20.0]], "largest_force_eV_per_A": 0.073}, "run_times": ["structure search with the learned potential PET-MAD and D3 (32 atoms): 118 s on 16 vCPUs (Intel Xeon).", "r²SCAN+rVV10 relaxation of a slab in our DFT code, 5 runs (14 to 32 atoms): 24 to 259 s each on 16 vCPUs (Intel Xeon).", "r²SCAN+rVV10 single point of a slab in our DFT code, 5 runs (14 to 32 atoms): 16 to 85 s each on 16 vCPUs (Intel Xeon)."]}